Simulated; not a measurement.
{"formula": "AgIn4AlSe8", "space_group": "P-42m", "property": "band gap under pressure", "method": {"name": "r²SCAN+rVV10, from cells of slightly less and more volume with the shape and atoms relaxed, at 0 K", "program": "dft", "known_error": "In our tests of r²SCAN on nine mostly stiff crystals without moments, the gap's dE/d ln V was on average 1.0 eV from the measured one and its dE/dP 7 meV per GPa, though a soft crystal's error per GPa can be many times that."}, "notes": ["The remaining notes are on the crystal's structure and ground state.", "r²SCAN+rVV10 puts Cu's and Ag's filled d levels too high, so such a compound's gap is typically 0.6 to 1.1 eV too narrow, and can close."], "caution": "Some of these results are doubtful; see the notes after them.", "values": {"gap_slope_with_pressure_meV_per_GPa": 39.6, "gap_slope_with_log_volume_eV": -1.33, "least_direct_gap_slope_with_log_volume_eV": -0.85, "hydrostatic_bulk_modulus_GPa": 33.5}, "structure": {"cell": {"a": 5.8, "c": 11.512}, "sites": [["Ag", "1a", 0, 0, 0], ["In", "4m", 0, 0.5, 0.2527], ["Al", "1b", 0.5, 0.5, 0.5], ["Se", "4n", 0.2423, 0.2423, 0.3992], ["Se", "4n", 0.2727, 0.2727, 0.8792]], "relaxed_in": "r²SCAN+rVV10", "starting_structure": "a calculated one, made by putting other elements into a structure from the Materials Project or the Crystallography Open Database and relaxing it with the learned potential PET-OMat"}, "ground_state": {"method": "r²SCAN+rVV10", "program": "dft", "energy_above_hull_meV_per_atom": 12, "band_gap_eV": 0.8, "magnetic_order": "none"}, "notes_on_the_results": {"notes": ["With 2% less and more volume (steps of 0.02 in ln V), and the shape and atoms relaxed, the pressure changes by +0.71 and −0.63 GPa, which is a bulk modulus of 33.5 GPa. Each 1% of volume changes a by 0.25% and c by 0.50%.", "The r²SCAN+rVV10 gap changes by +28 meV when squeezed and by −25 meV when stretched, so dE/d ln V is −1.33 eV and dE/dP is 39.6 meV per GPa.", "The least direct gap changes by +18 meV when squeezed and by −17 meV when stretched, so its dE/d ln V is −0.85 eV and its dE/dP is 25.5 meV per GPa.", "A slope of under 1 eV in the volume is within the method's error, so even its sign is unsure."]}, "run_times": {"this_property": ["r²SCAN+rVV10 relaxation in a fixed cell, 5 runs (14 atoms, 100 k-points): from 10 s (1 step) to 28 s (5 steps) on 16 vCPUs (AMD EPYC), summing to 98 s.", "r²SCAN+rVV10 single point with band energies, 3 runs (14 atoms, 64 k-points, bands at 47 k-points): 12 to 17 s each on 16 vCPUs (AMD EPYC), summing to 44 s.", "Together these used 38 vCPU-minutes."]}}